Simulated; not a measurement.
{"title": "On β-ZrF₄(100) with one added ZrF₄ unit, one Zr atom takes 2 NMe₃", "sort": "ligand addition", "process": "A model of a step in thermal atomic layer etching. Materials and reagents are varied systematically, so this pair needn't be a known or workable etch.", "surface": "β-ZrF₄(100) with one added ZrF₄ unit. The reacting atom is the added Zr. As prepared it has 6 F as neighbours, of which 2 F are terminal. But the starting surface here is a rebuilt form that a search found, 0.06 eV below the prepared one in r²SCAN+rVV10, in which the Zr atom has 6 F as neighbours.", "notation": "Each energy is that of its equation's right side less the left, so it's negative where energy is released. What isn't in square brackets is a gas. NMe₃ is trimethylamine.", "series": [{"series": "On fluorides and fluorinated surfaces, a metal atom takes 2 NMe₃", "what_changes": "the surface", "here": "β-ZrF₄(100) with one added ZrF₄ unit"}, {"series": "On β-ZrF₄(100) with one added ZrF₄ unit, one Zr atom takes 2 of a neutral base", "what_changes": "the ligand", "here": "NMe₃"}, {"series": "On β-ZrF₄(100) with one added ZrF₄ unit, one Zr atom takes one NMe₃ after another", "what_changes": "their number", "here": 2}], "method": {"slab": "The slab was cut from the crystal, at r²SCAN+rVV10's lattice, as a stoichiometric and nonpolar one whose ending the learned potential PET-MAD chose. Both its sides were relaxed in r²SCAN+rVV10 before its lowest atoms were held. One formula unit was then put on top, in the lowest place that the potential found, as a model of a rough surface. A search with that potential then led to a lower form of its top, which DFT confirmed and relaxed. For this record DFT relaxed all but the 54 held atoms of the slab's 165 (Zr₃₃F₁₃₂), in a periodic cell of 12.59 by 12.59 Å at 75° (1.54 nm²) that is 35 Å high.", "dft": "Plane-wave PAW DFT in our DFT code, with a cutoff of 570 eV (around which the plane waves fade out), the Γ point alone, Gaussian smearing of 0.02 eV and a dipole correction. Each gas is one molecule in a box, at the same cutoff. Structures were converged on r²SCAN+rVV10's own forces, to 0.03 eV/Å unless a doubt says otherwise, by our optimiser, in which a learned potential only chooses the next point. Each energy is then a single point with a search for lower electronic states, magnetic ones included. The values in HSE06-D3(BJ), rev-vdW-DF2, RPBE and ωB97M-V are such single points on r²SCAN+rVV10's structures, and not those methods' own minima or saddles. RPBE has no dispersion term, so can put a state that dispersion binds, as it does a large adsorbed molecule, far too high.", "search": "Each changed surface was searched with the potential PET-MAD-S 1.6, learned from r²SCAN without spin, with D3(BJ) added, in 144 to 480 relaxations from random starts, short hot dynamics, ligands placed anew and hops of anions. Only forms in which every ligand is whole and bonded to the reacting atom, and no other metal atom has moved by over 1.6 Å, were counted. Those counts include a deeper search, from new starts and with more moves of anions, for the surface with 2 NMe₃ on its Zr atom and the surface without its Zr atom and 4 F. The vacancy was also searched without the limit on moves, which gained 0.1 eV at most. More starts were then made from these states' forms and their relatives' (with other ligands, or more or fewer, on this slab or a like one), and most were first relaxed and ranked with a second learned potential. Such a start led DFT to the given form of [the starting surface]. This record's counts and times leave out that ranking, and the starts that weren't kept. Molecules' shapes and spins were searched with the learned potential OrbMol-v2. DFT relaxed the lowest one or few of each, and its own lowest is given. A lower form may exist.", "crystal": "The bulk crystal is ZrF₄ in the space group C2/c, relaxed in r²SCAN+rVV10, with a 3×3×4 mesh of k-points."}, "known_errors": ["This sort of step hasn't been checked against measurements on surfaces.", "A search with twice the effort and another seed led DFT to a form of one of the changed surfaces over 0.1 eV lower in 11 of 46 repeated cases (by up to 1.33 eV). Those repeats were made without any deeper search. On halides, slabs with 1.5 to 2.1 times the atoms changed 12 cases' energies by 0.076 eV on average (2.1% of their mean size), and by at most 0.22. VASP, on the same structures and where it found the same total moments, changed 26 cases' energies by 0.035 eV on average (1.3% of their mean size), and by at most 0.18. A finer k-mesh changed 24 cases' energies by 0.007 eV on average (0.2% of their mean size), and by at most 0.08.", "With two or more ligands on the atom, one search alone can miss a far lower form. ", "Molecules and crystals passed our check of the changes between like cases, against measured or tabulated enthalpies, which include the vibrations that these energies lack. r²SCAN+rVV10's mean errors, with their shares of the enthalpies' mean size, were 0.17 eV (5%) for 19 sublimations of halides, 0.10 eV (9%) for 13 gaseous dimers and adducts, 0.31 eV (33%) for 9 gas reactions that each exchange two to four F for Cl (half of it from InF₃ alone) and 0.33 eV (35%) for 4 reactions that form gaseous acetylacetonates. In the first two groups its values mostly lie above the enthalpies. On r²SCAN+rVV10's structures the four shares were 4, 8, 50 and 52% in HSE06-D3(BJ); 11, 10, 39 and 46% in rev-vdW-DF2; 43, 42, 41 and 53% in RPBE; 4, 5, 35 and 24% in ωB97M-V.", "Energies are electronic ones, extrapolated to no smearing, with no zero-point, thermal or entropy terms and no spin–orbit coupling. They hold for this slab and coverage, and the slab's size wasn't varied for this case.", "These are differences between minima. No barrier was calculated, nor any decomposition of the ligands, and each gas is the one written molecule, though some would condense or form larger ones."], "values": [{"quantity": "energy to take up the last ligand", "definition": "[the surface with 1 NMe₃ on its Zr atom] + NMe₃ → [the surface with 2 NMe₃ on its Zr atom]", "eV": {"r²SCAN+rVV10": -1.18, "HSE06-D3(BJ)": -1.03, "rev-vdW-DF2": -1.0, "RPBE": 0.01, "ωB97M-V": -1.19}, "agreement": "The 4 methods with dispersion agree on the sign, and span 0.19 eV, or 16% of r²SCAN+rVV10's value."}, {"quantity": "energy for the atom to leave with its ligands", "definition": "[the surface with 2 NMe₃ on its Zr atom] → [the surface without its Zr atom and 4 F] + ZrF₄(NMe₃)₂", "eV": {"r²SCAN+rVV10": 2.57, "HSE06-D3(BJ)": 2.16, "rev-vdW-DF2": 1.82, "RPBE": -0.47, "ωB97M-V": 2.57}, "agreement": "The 4 methods with dispersion agree on the sign, and span 0.75 eV, or 29% of r²SCAN+rVV10's value. RPBE, without dispersion, has the opposite sign to r²SCAN+rVV10."}, {"quantity": "energy for the atom to leave as its plain halide", "definition": "[the starting surface] → [the surface without its Zr atom and 4 F] + ZrF₄", "eV": {"r²SCAN+rVV10": 2.1, "HSE06-D3(BJ)": 1.54, "rev-vdW-DF2": 1.21, "RPBE": -0.87, "ωB97M-V": 2.12}, "agreement": "The 4 methods with dispersion agree on the sign, and span 0.91 eV, or 43% of r²SCAN+rVV10's value. RPBE, without dispersion, has the opposite sign to r²SCAN+rVV10."}, {"quantity": "energy of the whole removal from this site", "definition": "[the starting surface] + 2 NMe₃ → [the surface without its Zr atom and 4 F] + ZrF₄(NMe₃)₂", "eV": {"r²SCAN+rVV10": -0.12, "HSE06-D3(BJ)": -0.42, "rev-vdW-DF2": -0.66, "RPBE": -1.67, "ωB97M-V": -0.09}, "agreement": "The 4 methods with dispersion agree on the sign, and span 0.57 eV, at least twice the size of r²SCAN+rVV10's value. RPBE, without dispersion, has the same sign as r²SCAN+rVV10."}, {"quantity": "energy of the whole removal from the bulk crystal", "definition": "[one Zr atom's share of the bulk crystal] + 2 NMe₃ → ZrF₄(NMe₃)₂", "eV": {"r²SCAN+rVV10": 0.37, "HSE06-D3(BJ)": 0.33, "rev-vdW-DF2": 0.01, "RPBE": -0.43, "ωB97M-V": 0.41}, "agreement": "The 4 methods with dispersion agree on the sign, and span 0.40 eV, or 108% of r²SCAN+rVV10's value. RPBE, without dispersion, has the opposite sign to r²SCAN+rVV10."}], "notes": ["HSE06-D3(BJ), rev-vdW-DF2 and above all RPBE put the prepared surface below the rebuilt one, which shifts their values wherever only one side is rebuilt.", "With 2 NMe₃, the Zr atom has moved 3.2 Å from its place in the rebuilt surface."], "states": {"about": "All of these are r²SCAN+rVV10's, unless a key names another method. An atom's number is its place in the cell, and a bonded neighbour is any atom within about 1.3 times the sum of the covalent radii. A slab's gap and edges are those of the whole thin slab at its k-points, surface states and underside included, so they aren't the material's own. Where a molecule has no bound empty level, its LUMO is a state of its box. The dipole is the whole cell's, and is positive where its positive end is on top. Numbers differ from state to state. Positions are those of the reacting atom, its ligands and their bonded neighbours, or of the atoms around a vacancy, with the vacuum along +z.", "each": [{"state": "the starting surface", "formula": "Zr₃₃F₁₃₂", "other_starts_relaxed_by_dft_lie_higher_by_eV": [0.06], "bonded_neighbours_Å": {"Zr161": "F164 1.88, F146 2.00, F165 2.04, F162 2.07, F141 2.07, F163 2.08"}, "bonds_that_tie_it_to_the_surface_Å": {"Zr161": [2.0, 2.04, 2.07, 2.07, 2.08]}, "bader_charges_e": {"Zr161": 2.88}, "gap_eV": {"r²SCAN+rVV10": 5.35, "HSE06-D3(BJ)": 6.89}, "band_edges_from_the_vacuum_eV": {"r²SCAN+rVV10": {"highest_filled": -10.2, "lowest_empty": -4.84}, "HSE06-D3(BJ)": {"highest_filled": -11.37, "lowest_empty": -4.48}}, "dipole_e_Å": 0.36, "positions_Å": "F141 9.02 8.54 17.37; F146 10.94 7.50 18.76; Zr161 9.47 8.69 19.39; F162 7.69 9.72 19.18; F163 10.50 10.39 18.79; F164 9.75 8.88 21.24; F165 8.31 7.00 19.41"}, {"state": "the surface with 1 NMe₃ on its Zr atom", "formula": "Zr₃₃C₃H₉NF₁₃₂", "other_starts_relaxed_by_dft_lie_higher_by_eV": [0.04, 0.06, 0.06], "bonded_neighbours_Å": {"Zr161": "F164 1.90, F162 1.91, F146 2.13, F165 2.15, F141 2.20, F163 2.30, N166 2.36"}, "bonds_that_tie_it_to_the_surface_Å": {"Zr161": [2.13, 2.15, 2.2, 2.3]}, "ligands'_bonds_to_metal_atoms_Å": ["NMe₃: N166–Zr161 2.36"], "rise_from_its_starting_place_Å": 0.5, "bader_charges_e": {"Zr161": 2.81, "N166": -1.09, "sum over the ligands": 0.18}, "gap_eV": {"r²SCAN+rVV10": 3.67, "HSE06-D3(BJ)": 4.76}, "dipole_e_Å": 0.96}, {"state": "the surface with 2 NMe₃ on its Zr atom", "formula": "Zr₃₃C₆H₁₈N₂F₁₃₂", "other_starts_relaxed_by_dft_lie_higher_by_eV": [0.13, 0.2, 0.24, 0.24, 0.32], "bonded_neighbours_Å": {"Zr161": "F162 1.92, F146 1.93, F149 2.15, F163 2.27, F164 2.29, F165 2.32, N166 2.45, N179 2.47"}, "bonds_that_tie_it_to_the_surface_Å": {"Zr161": [2.15, 2.27, 2.29, 2.32]}, "ligands'_bonds_to_metal_atoms_Å": ["NMe₃: N166–Zr161 2.45", "NMe₃: N179–Zr161 2.47"], "rise_from_its_starting_place_Å": 0.76, "bader_charges_e": {"Zr161": 2.77, "N166": -1.08, "N179": -1.07, "sum over the ligands": 0.33}, "gap_eV": {"r²SCAN+rVV10": 3.23, "HSE06-D3(BJ)": 4.29}, "band_edges_from_the_vacuum_eV": {"r²SCAN+rVV10": {"highest_filled": -7.13, "lowest_empty": -3.9}, "HSE06-D3(BJ)": {"highest_filled": -7.84, "lowest_empty": -3.55}}, "dipole_e_Å": 1.17, "positions_Å": "F146 12.68 10.69 21.31; F149 13.57 7.98 18.70; Zr161 12.50 9.16 20.15; F162 12.13 7.53 21.10; F163 11.49 10.66 18.78; F164 11.23 7.99 18.64; F165 14.11 10.41 19.03; N166 14.53 8.66 21.43; C167 15.10 7.36 21.04; C168 14.12 8.60 22.85; C169 15.58 9.69 21.32; H170 14.34 6.59 21.09; H171 15.92 7.10 21.73; H172 15.50 7.42 20.04; H173 14.99 8.38 23.47; H174 13.38 7.81 22.98; H175 13.70 9.56 23.15; H176 16.38 9.48 22.04; H177 15.17 10.68 21.52; H178 16.01 9.67 20.32; N179 10.25 9.47 21.10; C180 9.66 10.81 20.86; C181 9.30 8.44 20.63; C182 10.40 9.31 22.57; H183 9.38 10.91 19.82; H184 10.38 11.58 21.13; H185 8.75 10.92 21.46; H186 8.34 8.55 21.15; H187 9.72 7.45 20.80; H188 9.13 8.58 19.56; H189 9.43 9.42 23.05; H190 11.07 10.08 22.94; H191 10.81 8.33 22.79"}, {"state": "NMe₃", "formula": "C₃H₉N", "bader_charges_e": {"N1": -1.03}}, {"state": "the surface without its Zr atom and 4 F", "formula": "Zr₃₂F₁₂₈", "other_starts_relaxed_by_dft_lie_higher_by_eV": [0.28], "bonded_neighbours_Å": {"F141": "Zr21 1.88", "F160": "Zr23 1.87", "Zr21": "F141 1.88, F142 1.91, F114 2.12, F111 2.14, F127 2.17, F110 2.21, F128 2.25", "Zr30": "F147 1.87, F128 2.02, F117 2.04, F134 2.04, F139 2.05, F109 2.12", "Zr26": "F148 1.87, F118 2.07, F122 2.08, F120 2.08, F125 2.10, F126 2.15, F121 2.20", "Zr22": "8 F at 2.07 to 2.14"}, "gap_eV": {"r²SCAN+rVV10": 5.56, "HSE06-D3(BJ)": 7.06}, "dipole_e_Å": 0.02, "positions_Å": "Zr21 5.99 9.62 17.95; Zr22 8.85 8.41 15.14; Zr26 12.36 7.21 17.04; Zr30 7.30 5.73 17.91; F141 6.92 10.15 19.50; F160 11.33 11.30 18.92"}, {"state": "ZrF₄(NMe₃)₂", "formula": "ZrC₆H₁₈N₂F₄", "bonded_neighbours_Å": {"Zr1": "F2 1.94, F3 1.94, F4 1.95, F5 1.95, N19 2.49, N6 2.49"}, "bader_charges_e": {"Zr1": 2.75, "F2": -0.73, "F3": -0.73, "F4": -0.74, "F5": -0.74, "N6": -1.08, "N19": -1.08}, "homo_lumo_gap_eV": {"r²SCAN+rVV10": 5.92, "HSE06-D3(BJ)": 6.95}, "positions_Å": "Zr1 10.34 7.89 8.64; F2 11.72 7.04 7.57; F3 9.59 6.14 8.98; F4 9.13 8.82 7.42; F5 11.16 8.52 10.29; N6 8.36 8.36 10.08; C7 8.52 7.68 11.37; C8 7.14 7.88 9.42; C9 8.26 9.81 10.30; H10 8.61 6.61 11.20; H11 7.65 7.87 12.02; H12 9.42 8.04 11.87; H13 6.26 8.07 10.05; H14 7.02 8.39 8.47; H15 7.23 6.81 9.25; H16 9.17 10.17 10.79; H17 8.14 10.32 9.35; H18 7.40 10.05 10.94; N19 11.74 9.80 7.85; C20 11.19 11.05 8.38; C21 13.12 9.63 8.33; C22 11.74 9.85 6.38; H23 11.19 11.02 9.47; H24 10.16 11.18 8.02; H25 11.78 11.92 8.05; H26 13.75 10.46 7.98; H27 13.51 8.69 7.94; H28 13.12 9.60 9.41; H29 12.36 10.67 6.02; H30 10.72 9.98 6.02; H31 12.13 8.91 6.00"}, {"state": "ZrF₄", "formula": "ZrF₄", "bonded_neighbours_Å": {"Zr1": "F5 1.90, F3 1.90, F2 1.90, F4 1.90"}, "bader_charges_e": {"Zr1": 2.75, "F5": -0.69}}]}, "run_times": ["r²SCAN+rVV10 relaxation in our DFT code, with the learned potential PET-MAD choosing the steps, 16 runs (160 to 191 atoms): 61 to 563 s each on 16 vCPUs (AMD EPYC, AMD EPYC 9755, Intel Xeon).", "r²SCAN+rVV10 single point in our DFT code, with a search for lower electronic states, 16 runs (160 to 191 atoms): 142 to 695 s each on 16 vCPUs (AMD EPYC, AMD EPYC 9755, Intel Xeon, Intel Xeon 6975P-C).", "search for low forms with the learned potential PET-MAD and D3(BJ), 7 runs (160 to 191 atoms): 2,462 to 5,203 s each on 16 vCPUs (AMD EPYC, Intel Xeon).", "search for low forms with the learned potential PET-MAD and D3(BJ) (165 atoms): 3,458 s on 32 vCPUs (AMD EPYC).", "rev-vdW-DF2 single point in our DFT code, with a search for lower electronic states, 5 runs (160 to 191 atoms): 96 to 187 s each on 16 vCPUs (AMD EPYC, AMD EPYC 9755, Intel Xeon).", "RPBE single point in our DFT code, with a search for lower electronic states, 5 runs (160 to 191 atoms): 77 to 267 s each on 16 vCPUs (AMD EPYC, AMD EPYC 9755, Intel Xeon).", "HSE06-D3(BJ) single point in our DFT code, with a search for lower electronic states, 2 runs (165 to 191 atoms): 23 to 30 s each on one H100.", "ωB97M-V single point in our DFT code, with a search for lower electronic states, 3 runs (165 to 191 atoms): 79 to 87 s each on one H100.", "HSE06-D3(BJ) single point in our DFT code, with a search for lower electronic states (178 atoms): 785 s on 16 vCPUs (Intel Xeon).", "a run of our DFT code that needed more memory (178 atoms): 1,691 s on 16 vCPUs (Intel Xeon 6975P-C).", "search for a molecule's low forms with the learned potential OrbMol-v2, 3 runs (5 to 31 atoms): 13 to 163 s each on 8 vCPUs (AMD EPYC, Intel Xeon).", "r²SCAN+rVV10 relaxation of a molecule in our DFT code, with the learned potential OrbMol-v2 choosing the steps, 3 runs (5 to 31 atoms): 17 to 63 s each on 16 vCPUs (AMD EPYC).", "r²SCAN+rVV10 single point of a molecule in our DFT code, with a search for lower electronic states, 2 runs (5 to 13 atoms): 40 to 44 s each on 8 vCPUs (AMD EPYC).", "rev-vdW-DF2 single point of a molecule in our DFT code, with a search for lower electronic states, 2 runs (5 to 13 atoms): 20 to 22 s each on 8 vCPUs (AMD EPYC).", "RPBE single point of a molecule in our DFT code, with a search for lower electronic states, 2 runs (5 to 13 atoms): 11 to 12 s each on 8 vCPUs (AMD EPYC).", "HSE06-D3(BJ) single point of a molecule in our DFT code, with a search for lower electronic states (13 atoms): 30 s on 8 vCPUs (AMD EPYC).", "ωB97M-V single point of a molecule in our DFT code, with a search for lower electronic states (13 atoms): 89 s on 8 vCPUs (AMD EPYC).", "HSE06-D3(BJ) single point in our DFT code, with a search for lower electronic states, 2 runs (160 atoms): 21 to 22 s each on one H200.", "ωB97M-V single point in our DFT code, with a search for lower electronic states, 2 runs (160 atoms): 59 to 61 s each on one H200.", "r²SCAN+rVV10 single point of a molecule in our DFT code, with a search for lower electronic states (31 atoms): 108 s on 16 vCPUs (Intel Xeon).", "rev-vdW-DF2 single point of a molecule in our DFT code, with a search for lower electronic states (31 atoms): 36 s on 16 vCPUs (AMD EPYC).", "RPBE single point of a molecule in our DFT code, with a search for lower electronic states (31 atoms): 39 s on 16 vCPUs (AMD EPYC).", "HSE06-D3(BJ) single point of a molecule in our DFT code, with a search for lower electronic states (31 atoms): 16 s on one H100.", "ωB97M-V single point of a molecule in our DFT code, with a search for lower electronic states (31 atoms): 26 s on one H100.", "HSE06-D3(BJ) single point of a molecule in our DFT code, with a search for lower electronic states (5 atoms): 12 s on one H200.", "ωB97M-V single point of a molecule in our DFT code, with a search for lower electronic states (5 atoms): 14 s on one H200.", "r²SCAN+rVV10 single point of the bulk crystal in our DFT code, with a search for lower electronic states (30 atoms): 18 s on 16 vCPUs (AMD EPYC).", "rev-vdW-DF2 single point of the bulk crystal in our DFT code, with a search for lower electronic states (30 atoms): 11 s on 16 vCPUs (AMD EPYC).", "RPBE single point of the bulk crystal in our DFT code, with a search for lower electronic states (30 atoms): 10 s on 16 vCPUs (AMD EPYC).", "HSE06-D3(BJ) single point of the bulk crystal in our DFT code, with a search for lower electronic states (30 atoms): 23 s on one H200.", "ωB97M-V single point of the bulk crystal in our DFT code, with a search for lower electronic states (30 atoms): 36 s on one H200."]}